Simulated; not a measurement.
{"subject": "InGaZnO₄ with Hf on 25% of the Ga sites (3.1×10²¹ cm⁻³)", "series": ["Dopants on 25% of the Ga sites of InGaZnO₄ (3.1×10²¹ cm⁻³)", "Hf on Ga in InGaZnO₄"], "host": {"name": "InGaZnO₄", "space_group": "R3m", "conventional_vectors_ang": {"a": [-1.655, 2.867, 0.0], "b": [3.311, 0.0, 0.0], "c": [0.0, 0.0, -25.765]}, "about": "Its lattice was relaxed beforehand in our DFT code, with r²SCAN. It's a crystal with its Ga and Zn in separate layers. Real IGZO has those mixed, and in transistors is mostly amorphous.", "conduction_edge_at": "Γ", "valence_edge_at": "0.33 of the way from Γ to Z"}, "cell": {"about": "One neutral dopant in a periodic cell with the undoped lattice, so the dopants form an ordered array, all of them substitutional, with no pairs, clusters or compensating defects. It doesn't show whether so much can be dissolved, or how much of it would be active in a real sample. In particular, one neutral dopant can't form a negative DX centre by taking another's electron.", "formula": "Zn4In4Ga3O16Hf", "nearest_dopants_apart_ang": 6.6, "vectors_ang": [[-3.311, 5.734, 0.0], [6.621, 0.0, 0.0], [0.0, -3.823, -8.588]]}, "structure": {"method": "r²SCAN in VASP 6.6.1 (our patched build), on a k-mesh of 4×4×4, shifted off Γ, with our own optimiser. PBEsol first relaxed 6 starts with no symmetry in a cell of 63 atoms: the dopant on its site, with its neighbours moved out or in, with a bond broken in either of two ways, and shaken. r²SCAN then relaxed the lowest few there, each with the symmetry that it nearly had, and the best once more with no symmetry and a bond stretched. The lowest, and up to three others that might be lower at this concentration, were then relaxed in this cell. A form with less symmetry is taken only if it's lower by about 0.03 eV. In r²SCAN, a dopant whose valence differs from the replaced atom's began with a moment, and unless one is given lost it, or was lower without it. A hybrid's own relaxation, which wasn't run, might trap a carrier that this leaves free.", "site": "Ga site, beside 5 O", "point_group": "3m", "keeps_the_site's_symmetry": true, "dopant's_move_ang": 0.02, "bonds_ang": ["O 1.959", "O 1.959", "O 1.959", "O 2.026", "O 2.050"], "the_replaced_atom's_bonds_ang": ["O 1.911", "O 1.911", "O 1.911", "O 1.954", "O 1.971"], "atoms_near_the_dopant_ang": ["Hf 0.000 0.000 0.000", "O -1.697 0.980 0.006", "O 1.697 0.980 0.006", "O 0.000 -1.959 0.006", "O 0.000 0.000 2.026", "O 0.000 0.000 -2.050", "Zn -1.694 0.978 -2.576", "Zn 1.694 0.978 -2.576", "Zn 0.000 -1.956 -2.576"]}, "lattice_strain": {"method": "r²SCAN in VASP 6.6.1 (our patched build): the doped cell's stress, less the undoped cell's and corrected for the plane waves' cutoff and the forces left on its atoms, over the host's stiffness. This is the strain that would free the cell, to first order, averaged over the dopant's orientations. It includes the free carriers' own effect. The bands below are at the undoped lattice, and the gap's further change is the undoped host's under this strain, in r²SCAN.", "known_error": "Against measured lattices, for 17 dopants in Si, Ge, diamond, GaAs, GaSb and two oxides, the median error in the strain over the dopants' density was 0.25 Å³, or 9%, with every sign right, which passed our check. In those oxides, Nb's in SrTiO₃ was 1% too large, and Sn's in In₂O₃ 37% too small. It has no layered host.", "mean_linear_strain_percent": 1.331, "by_axis_percent": {"across c": 1.412, "along c": 1.168}, "linear_strain_over_the_dopants'_density_ang3": 4.34, "gap's_further_change_eV": -0.15}, "bands": {"method": "Each method is a self-consistent run in VASP 6.6.1 (our patched build) on the structure above, with a Gaussian smearing of 0.08 eV and no spin–orbit coupling. Our own script unfolds its orbitals by projecting them on the host's Bloch states. A doped cell's band edge is where most of the weight of the host's edge state has gone, so the dopant's own states may lie in the gap beyond it. Where the dopant splits degenerate states, an edge or valley is the mean of those that fold onto one k-point of the cell. Changes are from the same cell with no dopant, and an edge's own shift is against the mean potential at the cores of the host's atoms beyond the dopant's neighbours. A share on an atom is that of the weight within all the atoms' spheres. Carriers count as free where over half of their orbital (or 35%, if that gives a whole number of them) lies on the host's few states nearest the edge, or nearly all on its nearest dozen, and the edge itself holds some. Two filled orbitals that share one such state evenly count as one. The plane waves reach 430 eV, with the PAW files Ga_d_GW, Hf_pv, In_d_GW, O_GW and Zn_GW. The undoped host's Fermi surface for that many carriers comes from fine k-meshes of its primitive cell, in the same method, at 0 K, and gives the rigid bands' values. The unfolded band's shift and slope at 2 pairs of k-points then give the values with the dopant, and those with the same carriers in a uniform background in its place. Those points lie away from the array's Bragg planes, on HSE06's surface for the nearest of 0.5, 1, 2 or 3 carriers in the cell. An ordered array also slows an orbital just by mixing in the host's states that it folds nearby, as a random alloy wouldn't. So the slope is divided by that which the same mixture of up to 14 of the nearest would have in the rigid bands. The Fermi level and the edges keep the array's repulsion between those states, except among nearly level ones, whose mean is taken. The optical mass is ne²/ε₀ωp², with ωp unscreened, so a measured plasma edge lies lower by about √ε∞. It has no enhancement by phonons. None of these functionals has the carriers' dynamical screening, which narrows a real doped crystal's gap, and only the hybrid has part of their exchange. The absorption edge is the lowest vertical transition that the carriers don't block, whether or not it's allowed, with no excitons or band tails. The band that holds no carriers is taken to shift as its edge does. The array folds host states near the conduction edge onto each other, and the dopant's self-consistent potential mixes them. The scattering potential is the root-mean-square matrix element between those that first become nearly level, about 2.69 eV from the edge and 1.12 Å⁻¹ apart, times the cell's volume. Where a second band is nearly level at the same wavevector, the mean includes the element with it too, which may be zero by symmetry. In the Born approximation the rate of scattering between them goes as its square. It isn't a mobility, and says nothing of scattering between other states. It's left out where the dopant mixes them strongly with further levels.", "known_error": "The masses missed our check against measured plasma energies: for 10 pairs of host and dopant, HSE06's median error was 32%, and the meta-GGAs' 19 to 34%. In HSE06, Mo in In₂O₃ got no mass, and counts as a miss. P in Ge was within 1%, Sn in In₂O₃ about 10% too light, C in GaAs 45% too heavy, and Nb in SrTiO₃ 65% too light. Two labs' masses for Al in ZnO themselves differ by a factor of 1.8. The rise of the absorption edge, or of the Fermi level over the valence edge, missed our check: for 10 donors in oxides and GaN, HSE06's was always above the measured one, by a median of 0.24 eV, or 82%, and the meta-GGAs' by 0.23 to 0.29 eV. It had the right order in 39 of the 41 pairs of one lab's samples that differ by over 0.05 eV. The gap's narrowing by carriers missed our check: for Si in β-Ga₂O₃ and Zn in GaAs, HSE06 gave only about 12% of that inferred from measurements, and the meta-GGAs about 5%. In our tests on F in ZnO and Al in Si, a cutoff of 620 eV with finer grids moved the meta-GGAs' change of gap, Fermi level and mass by at most 1%. For Al in 54 atoms of Si, a finer k-mesh moved HSE06's by 3%, 1% and under 1%. The array's shape matters. For 147 dopants in two shapes of cell, scaled to one concentration, r²SCAN's change of gap differed by a median of 0.012 eV (28% of it), and for one in ten by over 0.04 eV, or more than its own size. Between two shapes of cell, for 120 donors and acceptors in r²SCAN, the dopant's effect on the Fermi level differed by a median of 0.006 eV (2% of its depth), and for one in ten by over 0.04 eV (9%). Its effect on the mass differed by under 4% of the mass for nine in ten. ", "HSE06, a screened hybrid": {"k_mesh": "3×3×3, through Γ", "spin": "It was run without spin.", "outcome": "Each dopant gives 1 free electron to the host's conduction band, or 3.1×10²¹ cm⁻³.", "undoped_gap_eV": 2.996, "gap_change_eV": -0.085, "conduction_edge": {"shift_eV": -0.232, "weight_kept_percent": 95, "on_the_dopant_percent": 2.4}, "valence_edge": {"shift_eV": -0.148, "weight_kept_percent": 94, "on_the_dopant_percent": 0.7}, "free_electrons": {"with_the_dopant": {"fermi_level_above_the_conduction_edge_eV": 2.042, "fermi_level_above_the_valence_edge_eV": 4.953, "absorption_edge's_rise_eV": 1.959, "optical_mass_in_electron_masses": 0.595, "unscreened_plasma_energy_eV": 2.66}, "undoped_in_a_uniform_background": {"gap_change_eV": -0.244, "fermi_level_above_the_conduction_edge_eV": 2.116, "absorption_edge's_rise_eV": 1.874, "optical_mass_in_electron_masses": 0.607, "unscreened_plasma_energy_eV": 2.64}, "undoped_with_rigid_bands": {"fermi_level_above_the_conduction_edge_eV": 2.006, "absorption_edge's_rise_eV": 2.008, "optical_mass_in_electron_masses": 0.634, "optical_mass_by_axis": {"across c": 0.532}, "unscreened_plasma_energy_eV": 2.58, "states_at_the_fermi_level_per_eV_cm3": 3.2e+21}}, "band_at_the_fermi_surface": {"slope_over_the_undoped_band's": 1.06, "at_each_pair_of_k_points": [1.06, 1.06], "with_only_the_seven_nearest_put_down_to_the_array": 1.06, "with_the_array's_own_slowing": 1.02, "weight_kept_percent": 94, "on_the_dopant_percent": 2.0, "mostly_in_its_shell": "s", "on_the_replaced_atom_when_undoped_percent": 4.3}, "scattering_potential_for_electrons_eV_ang3": 62.0, "notes": ["The dopant's effect on the Fermi level's depth is uncertain, as another method's note shows."]}, "r²SCAN, a meta-GGA": {"k_mesh": "6×6×6, shifted off Γ", "spin": "It was run without spin.", "outcome": "Each dopant gives 1 free electron to the host's conduction band, or 3.1×10²¹ cm⁻³.", "undoped_gap_eV": 1.748, "gap_change_eV": 0.178, "conduction_edge": {"shift_eV": 0.033, "weight_kept_percent": 95, "on_the_dopant_percent": 2.4}, "valence_edge": {"shift_eV": -0.145, "weight_kept_percent": 95, "on_the_dopant_percent": 0.8}, "free_electrons": {"with_the_dopant": {"fermi_level_above_the_conduction_edge_eV": 1.917, "fermi_level_above_the_valence_edge_eV": 3.844, "absorption_edge's_rise_eV": 2.097, "optical_mass_in_electron_masses": 0.639, "unscreened_plasma_energy_eV": 2.57}, "undoped_in_a_uniform_background": {"gap_change_eV": -0.003, "fermi_level_above_the_conduction_edge_eV": 1.997, "absorption_edge's_rise_eV": 1.996, "optical_mass_in_electron_masses": 0.653, "unscreened_plasma_energy_eV": 2.55}, "undoped_with_rigid_bands": {"fermi_level_above_the_conduction_edge_eV": 1.979, "absorption_edge's_rise_eV": 1.981, "optical_mass_in_electron_masses": 0.655, "optical_mass_by_axis": {"across c": 0.56}, "unscreened_plasma_energy_eV": 2.54, "states_at_the_fermi_level_per_eV_cm3": 3.4e+21}}, "band_at_the_fermi_surface": {"slope_over_the_undoped_band's": 1.03, "at_each_pair_of_k_points": [1.02, 1.03], "with_only_the_seven_nearest_put_down_to_the_array": 1.02, "with_the_array's_own_slowing": 0.98, "weight_kept_percent": 93, "on_the_dopant_percent": 1.9, "mostly_in_its_shell": "s", "on_the_replaced_atom_when_undoped_percent": 4.3}, "scattering_potential_for_electrons_eV_ang3": 58.0, "notes": ["The dopant's effect on the Fermi level's depth is uncertain. Against the uniform background it's -0.08 eV by the sampled k-points, but -0.12 eV by the two cells' own k-meshes, of a depth of 1.92 eV."]}, "TASK, a meta-GGA made for band gaps": {"k_mesh": "6×6×6, shifted off Γ", "spin": "It was run without spin.", "outcome": "Each dopant gives 1 free electron to the host's conduction band, or 3.1×10²¹ cm⁻³.", "undoped_gap_eV": 2.669, "gap_change_eV": 0.108, "conduction_edge": {"shift_eV": -0.059, "weight_kept_percent": 95, "on_the_dopant_percent": 2.3}, "valence_edge": {"shift_eV": -0.166, "weight_kept_percent": 95, "on_the_dopant_percent": 0.7}, "free_electrons": {"with_the_dopant": {"fermi_level_above_the_conduction_edge_eV": 1.86, "fermi_level_above_the_valence_edge_eV": 4.637, "absorption_edge's_rise_eV": 1.971, "optical_mass_in_electron_masses": 0.631, "unscreened_plasma_energy_eV": 2.59}, "undoped_in_a_uniform_background": {"gap_change_eV": -0.074, "fermi_level_above_the_conduction_edge_eV": 1.933, "absorption_edge's_rise_eV": 1.862, "optical_mass_in_electron_masses": 0.646, "unscreened_plasma_energy_eV": 2.56}, "undoped_with_rigid_bands": {"fermi_level_above_the_conduction_edge_eV": 1.899, "absorption_edge's_rise_eV": 1.901, "optical_mass_in_electron_masses": 0.652, "optical_mass_by_axis": {"across c": 0.548}, "unscreened_plasma_energy_eV": 2.55, "states_at_the_fermi_level_per_eV_cm3": 3.3e+21}}, "band_at_the_fermi_surface": {"slope_over_the_undoped_band's": 1.03, "at_each_pair_of_k_points": [1.03, 1.04], "with_only_the_seven_nearest_put_down_to_the_array": 1.03, "with_the_array's_own_slowing": 0.98, "weight_kept_percent": 93, "on_the_dopant_percent": 1.9, "mostly_in_its_shell": "s", "on_the_replaced_atom_when_undoped_percent": 4.8}, "scattering_potential_for_electrons_eV_ang3": 64.0, "notes": ["The dopant's effect on the Fermi level's depth is uncertain. Against the uniform background it's -0.07 eV by the sampled k-points, but -0.11 eV by the two cells' own k-meshes, of a depth of 1.86 eV."]}, "LAK, a meta-GGA made for gaps and bonding": {"k_mesh": "6×6×6, shifted off Γ", "spin": "It was run without spin.", "outcome": "Each dopant gives 1 free electron to the host's conduction band, or 3.1×10²¹ cm⁻³.", "undoped_gap_eV": 1.981, "gap_change_eV": 0.209, "conduction_edge": {"shift_eV": 0.06, "weight_kept_percent": 95, "on_the_dopant_percent": 2.5}, "valence_edge": {"shift_eV": -0.149, "weight_kept_percent": 95, "on_the_dopant_percent": 0.7}, "free_electrons": {"with_the_dopant": {"fermi_level_above_the_conduction_edge_eV": 1.888, "fermi_level_above_the_valence_edge_eV": 4.078, "absorption_edge's_rise_eV": 2.099, "optical_mass_in_electron_masses": 0.629, "unscreened_plasma_energy_eV": 2.59}, "undoped_in_a_uniform_background": {"gap_change_eV": 0.034, "fermi_level_above_the_conduction_edge_eV": 1.961, "absorption_edge's_rise_eV": 1.998, "optical_mass_in_electron_masses": 0.641, "unscreened_plasma_energy_eV": 2.57}, "undoped_with_rigid_bands": {"fermi_level_above_the_conduction_edge_eV": 1.952, "absorption_edge's_rise_eV": 1.954, "optical_mass_in_electron_masses": 0.642, "optical_mass_by_axis": {"across c": 0.554}, "unscreened_plasma_energy_eV": 2.57, "states_at_the_fermi_level_per_eV_cm3": 3.4e+21}}, "band_at_the_fermi_surface": {"slope_over_the_undoped_band's": 1.02, "at_each_pair_of_k_points": [1.02, 1.02], "with_only_the_seven_nearest_put_down_to_the_array": 1.01, "with_the_array's_own_slowing": 0.98, "weight_kept_percent": 94, "on_the_dopant_percent": 2.0, "mostly_in_its_shell": "s", "on_the_replaced_atom_when_undoped_percent": 4.5}, "scattering_potential_for_electrons_eV_ang3": 55.0, "notes": ["The dopant's effect on the Fermi level's depth is uncertain. Against the uniform background it's -0.07 eV by the sampled k-points, but -0.11 eV by the two cells' own k-meshes, of a depth of 1.89 eV."]}}, "repeat_in_a_second_code": {"method": "This case was drawn to be run in PBEsol in both VASP and Quantum ESPRESSO 7.5 (PseudoDojo's norm-conserving potentials, at 90 Ry), on the same structure and k-points. That tests the programs and potentials, and not the functional or our unfolding, since both take VASP's weights. Nor are these strains predictions, as the atoms aren't at rest in PBEsol.", "gap_change_eV": {"VASP": 0.179, "Quantum ESPRESSO": 0.18, "difference_percent": 1}, "conduction_band's_slope_over_the_undoped_one's": {"VASP": 1.029, "Quantum ESPRESSO": 1.028, "difference_percent": 0}, "scattering_potential_for_electrons_eV_ang3": {"VASP": 56, "Quantum ESPRESSO": 55, "difference_percent": -2}, "linear_strain_over_the_dopants'_density_ang3": {"VASP": 4.02, "Quantum ESPRESSO": 3.99, "difference_percent": -1}}, "run_times": ["PBEsol bands of the doped cell in Quantum ESPRESSO (28 atoms): 155 s on 32 vCPUs (Intel Xeon).", "PBEsol bands of the undoped cell in Quantum ESPRESSO (28 atoms): 108 s on 32 vCPUs (Intel Xeon)."]}